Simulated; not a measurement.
{"formula": "Sr3V2O8", "space_group": "R-3m", "property": "relaxed structure and formation energy", "method": {"name": "r²SCAN", "program": "dft", "known_error": "On oxides and halides in our tests, it missed measured formation enthalpies by 0.07 eV per atom and volumes by 1% on average. Its competing phases and elements may have used one too. Put on one zero, their energies agreed within 0.13 meV per atom in nine of ten, but about one magnetic run in fifty ended in another state."}, "notes": ["A learned potential took the relaxation's first steps, and DFT finished it. No distortion of lower symmetry was looked for, except any that an order of spins or orbitals brings, so the crystal may be unstable against one.", "The hull is built from a list of measured and predicted phases of these elements, in the same method. Most of those were relaxed by a learned potential and then loosely by DFT, which in a few left the potential's cell as it was.", "In our tests the cohesive energies of 22 transition metals missed by 0.4 eV per atom on average, and a compound carries its elements' errors in proportion.", "A label such as Sr1 counts that element's sites, in the structure's order.", "The formation energy is relative to fcc Sr (ferromagnetic in r²SCAN, unlike the real metal; the moments lower that metal by about 8 meV per Sr atom), bcc V and O₂ molecules.", "In our tests on thirteen oxides of pentavalent V, the gap in r²SCAN was from 13% narrower than the measured one to 30% wider, and more often wider."], "values": {"formation_energy_eV_per_atom": -3.125, "energy_above_hull_meV_per_atom": 0, "cohesive_energy_eV_per_atom": 6.01, "band_gap_eV": 4.1, "gap_is_direct": false, "least_direct_gap_eV": 4.25, "density_g_per_cm3": 4.48, "volume_Å3_per_atom": 14.06, "magnetic_order": "none", "dimensions_of_bonding": 3, "is_polar": false, "nearest_neighbours_Å": {"V–O": 1.69, "Sr–O": 2.41}, "neighbours": {"Sr1": "12 O (6 at 2.61 and 6 at 3.25 Å) [distorted SrO₁₂ icosahedron]", "Sr2": "10 O (1 at 2.41, 3 at 2.60 and 6 at 2.87 Å)", "V": "4 O (1 at 1.69 and 3 at 1.71 Å) [VO₄ tetrahedron]", "O1": "1 V at 1.69 Å and 4 Sr (1 at 2.41 and 3 at 3.25 Å)", "O2": "1 V at 1.71 Å and 4 Sr (1 at 2.60, 1 at 2.61 and 2 at 2.87 Å)"}, "shortest_distances_of_other_pairs_Å": {"Sr–V": 3.45, "Sr–Sr": 3.54, "V–V": 3.78}, "lowest_mixture_of_other_formulas": [{"formula": "Sr5V3O13", "space_group": "P6_3", "share_of_atoms": 0.646, "formation_energy_eV_per_atom": -3.034, "structure_is_from": "the Materials Project"}, {"formula": "Sr3V2O7", "space_group": "I4/mmm", "share_of_atoms": 0.185, "formation_energy_eV_per_atom": -3.045, "structure_is_from": "the Materials Project"}, {"formula": "Sr2V2O7", "space_group": "P-1", "share_of_atoms": 0.169, "formation_energy_eV_per_atom": -3.033, "structure_is_from": "the Materials Project"}], "energy_above_that_mixture_meV_per_atom": -90}, "measured": ["Measured at an unlisted temperature: a = 5.621 Å and c = 20.100 Å (Azdouz et al., Journal of Alloys and Compounds 498, 42, 2010; COD 9017488). The relaxed volume is 0.3% smaller. In the measured cell, the relaxed fractional coordinates put every atom within 0.07 Å of its measured place. One V atom's 4 nearest O in the measured crystal lie at a mean of 1.65 Å, and in the relaxed one the same atoms lie at a mean of 1.71 Å. Either the calculation or the measurement may be at fault, since published coordinates are often much less sure than the cell.", "Measured: band gap 3.45 eV (powder, 295 K, UV-visible diffuse reflectance).", "Measured: optical gap 3.75 eV (powder, diffuse reflectance edge).", "Measured: optical gap 3.85 eV (rhombohedral, fundamental absorption boundary, optical absorption).", "Measured: volume 14.10 Å³/atom (diffraction)."], "structure": {"cell": {"a": 5.609, "c": 20.12}, "sites": [["Sr", "3a", 0, 0, 0], ["Sr", "6c", 0, 0, 0.202], ["V", "6c", 0, 0, 0.4061], ["O", "6c", 0, 0, 0.3219], ["O", "18h", 0.1659, 0.8341, 0.5652]], "relaxed_in": "r²SCAN", "before_relaxation": {"source": "a measured one from the Crystallography Open Database", "space_group": "R-3m", "cell": {"a": 5.621, "c": 20.1}, "sites": [["Sr", "3a", 0, 0, 0], ["Sr", "6c", 0, 0, 0.2025], ["V", "6c", 0, 0, 0.4055], ["O", "6c", 0, 0, 0.3251], ["O", "18h", 0.1608, 0.8392, 0.5666]]}}, "notes_on_the_results": {"notes": ["Through its 12 O, Sr1 shares faces with 8 Sr, and edges with 6 Sr and 6 V. Through its 10 O, Sr2 shares faces with 7 Sr, edges with 3 V, and corners with 6 Sr and 4 V. Through its 4 O, V shares edges with 6 Sr, and corners with 4 Sr.", "Learned potentials relaxed some other structures of this formula and put them higher, and DFT didn't calculate them. The nearest is in space group Cmce, and is estimated to lie about 125 meV per atom higher.", "The relaxed crystal is itself among the listed phases, one from the Materials Project, and the Materials Project or the COD lists a sample in its space group.", "No moments survive from a start with parallel spins.", "The band gap is indirect, from the zone-boundary point k = (0, 0, 1.5) to the zone-boundary point k = (0.5, 0, 0.5). The least direct gap lies at a point near k = (0.38, 0, 1.13). Here k is in the reciprocal axes of the conventional cell."]}, "run_times": {"relaxation_and_ground_state": ["r²SCAN single point, 2 runs (13 atoms): 5 s (245 k-points) and 9 s (4×4×4 k-mesh, spin-polarised) on 4 vCPUs (AMD EPYC).", "r²SCAN relaxation (13 atoms, 4×4×4 k-mesh, 7 steps): 12 s on 4 vCPUs (AMD EPYC).", "r²SCAN single point with band energies, 3 runs (13 atoms, 4×4×4 k-mesh): from 5 s (bands at 11 k-points) to 6 s (bands at 44 k-points) on 4 vCPUs (AMD EPYC), summing to 17 s.", "Together these used 2.9 vCPU-minutes."]}}